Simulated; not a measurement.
{"formula": "CaCN2", "space_group": "R-3m", "property": "point defect", "of": {"defect": "S on N's site"}, "method": {"name": "r²SCAN supercell at one k-point, searched from several starting structures in PBEsol, relaxed in VASP, given its energies by single points in our DFT code, corrected for its size, and set against HSE06's band edges", "program": "VASP 6.6.1 for the supercells' structures, with our DFT code for their energies, our DFT code for the band edges and the permittivity, and pydefect 0.10.1 for the correction", "known_error": "Twenty donors' levels were 0.15 eV from measured ones on average, but the seven deeper than 0.1 eV were 0.4 off and the worst 1.4; formation energies were 0.5 eV off for Schottky and Frenkel pairs, nearly all in halides, and a like calculation of neutral oxygen vacancies was 0.8 eV off. All those tests but the oxygen vacancies' had VASP's energies for the supercells, and not our DFT code's. The cells weren't relaxed again in our DFT code, which would usually change the energies only slightly. A capture's relaxation and emission peak are more sensitive to that."}, "notes": ["Charges from +1 to −3 were calculated, in a supercell of 64 atoms whose images lie 9.8 Å apart. There, at one mean-value k-point, away from Γ, VASP relaxed 16 defect structures with PBEsol, and then, with r²SCAN, the best at each charge that the defect held. A relaxation stops, often at its first step in the second functional, once it is predicted to gain under 4 meV more in the first or 8 meV in the second, and that gain is counted. One that runs out of steps may have up to 50 meV left. The size correction (after Kumagai and Oba) uses a static permittivity of 6.1 to 10.3 by axis.", "N₂ is taken as no richer than at 1000 K and 1 bar, and all else is at 0 K.", "The remaining notes are on the crystal's structure and ground state.", "The gap in r²SCAN is typically 20 to 30% too narrow, by our tests."], "caution": "Some of these results are doubtful; see the notes after them.", "structure": {"cell": {"a": 3.683, "c": 14.795}, "sites": [["Ca", "3a", 0, 0, 0], ["C", "3b", 0, 0, 0.5], ["N", "6c", 0, 0, 0.417]], "relaxed_in": "r²SCAN", "starting_structure": "a measured one from the Crystallography Open Database"}, "values": {"host_band_gap_eV": 4.82, "stable_charges": [1, 0, -1], "transition_levels": [{"charges": "+1/0", "above_valence_band_eV": 2.65, "below_conduction_band_eV": 2.17}, {"charges": "0/-1", "above_valence_band_eV": 2.83, "below_conduction_band_eV": 1.98}], "formation_energy_with_fermi_level_at_valence_band_top_eV": {"+1": 1.75, "0": 4.39, "-1": 7.23, "-2": 12.15, "-3": 17.55}, "formation_energy_with_fermi_level_in_mid_gap_eV": 4.15, "growth_for_these_energies": {"favours_the_defect": "most", "chemical_potentials_from_elements_at_0_K_eV": {"S": -2.88, "N": -1.03}, "in_equilibrium_with": ["elemental C", "N₂ gas at 1000 K and 1 bar", "solid CaS from the Materials Project"]}, "unpaired_electrons": {"+1": 0, "0": 1, "-1": 0}, "capture_of_a_carrier": {"charge_before": 0, "captures": "hole", "zero_phonon_line_eV": 2.65, "relaxation_energy_eV": 1.9, "mean_phonon_energy_meV": 72, "huang_rhys_factor": 26.3, "classical_barrier_to_nonradiative_capture_eV": 0.07, "emission_peak_if_radiative_eV": null, "emission_width_at_300_K_eV": null}}, "ground_state": {"method": "r²SCAN", "program": "our DFT code", "energy_above_hull_meV_per_atom": 0, "magnetic_order": "none"}, "notes_on_the_results": {"notes": ["Aligned by the mean electrostatic potential, HSE06's valence-band top lies 0.49 eV below r²SCAN's, and its conduction-band bottom 0.34 eV above r²SCAN's, whose gap is 3.99 eV with the supercell's settings. Unless it is said below, a deep level stays put while those edges move, so its depth changes by that edge's shift.", "The formation energies and levels are from single points in our DFT code with r²SCAN, at the same k-point, on the structures that VASP relaxed: the perfect cell's and the defect's at charges of +1, 0, −1, −2 and −3. The elements' energies are our DFT code's too, as the chemical potentials are. The structures, the spins, the orbitals that decide which states count and the relaxation that follows a capture are VASP's. So are r²SCAN's own gap and band edges above, and the energy by which the perfect crystal traps a carrier, which therefore compares only roughly with the energies here.", "At a charge of +1, it has 1 C at 1.58 Å, where N had 1 C at 1.23 Å. At a charge of 0, with one unpaired electron and 87% of the atoms' spin on one C, one N and one S, it has 1 C at 1.71 Å, where N had 1 C at 1.23 Å, and one C atom has moved 0.7 Å away from the defect's site. At a charge of −1, it has 1 C at 2.41 Å, 4 Ca at 2.56 to 3.21 Å and 1 N at 2.86 Å, where N had 1 C at 1.23 Å, 1 N at 2.45 Å and 3 Ca at 2.46 Å, and lies 0.9 Å off the site, and one C atom has moved 1.2 Å away from the defect's site.", "At a charge of 0 the defect can capture a hole from the valence-band top, which frees 2.65 eV. The atoms then move, by 2.6 amu^½ Å in mass-weighted distance, and give 1.90 eV to phonons, so the emission peaks at 0.74 eV. Of that relaxation, 0.33 eV is the correction for the cell's size, mostly for the ions' polarisation beyond it. The motion and its forces are only those within the cell. By the forces that set off that motion, the phonons' mean energy is 72 meV, and so the Huang–Rhys factor is 26. That makes the band 0.87 eV wide at half its height in the cold, and 0.93 eV at 300 K. The two states' parabolas cross 0.07 eV up, which is the classical barrier to capture without light. Any error in HSE06's gap passes into these energies. Stiff modes rule the phonons' mean energy, so the Huang–Rhys factor is a lower bound. By these energies so much of what the capture frees goes to phonons that it would hardly give light, so its peak and width are only for information. The hole is taken from its band's edge, though by this method it first traps itself in this crystal, by 0.17 eV, which would lower the zero-phonon line by as much. In our tests in GaN, this method's emission peaks were 0.15 to 0.9 eV too low.", "The size correction reaches 1.7 eV, so the energy at a charge of −3 is less sure. The charge 0 is stable by only 0.09 eV, which is within this method's error, so it may not be stable at all. Only the nearest neighbours are listed, so longer bonds may be left out. HSE06 often makes so wide a gap too narrow, by a few tenths of an eV or, in the widest, by over 2 eV, so levels may lie further from one edge or both than is given, and one just inside the true gap may be missed. The edges' error also passes into the formation energies of charged states, and of those with a shallow or localised carrier."]}, "run_times": {"this_property": ["Our DFT code, r²SCAN single point, 7 runs: from 3 s (4 atoms, 196 k-points) to 46 s (64 atoms, 1 k-point, spin-polarised, charged cell) on 4 vCPUs, summing to 3.1 min.", "Our DFT code, HSE06 single point with band energies (4 atoms, 108 k-points, bands at 3 k-points): 8 s on 16 vCPUs (AMD EPYC).", "Our DFT code, r²SCAN single point with band energies (4 atoms, 320 k-points, bands at 4 k-points): 5 s on 4 vCPUs (AMD EPYC).", "Our DFT code, r²SCAN DFPT Γ-point phonons, permittivity and Born charges with their ground state (4 atoms, 196 k-points, further k-points of its own for the field's response): 13 s on 4 vCPUs (AMD EPYC).", "pydefect, finite-size charge corrections, 19 runs: 2 to 4 s each on 4 vCPUs, summing to 49 s.", "Its runs, timed or not, include those on the perfect crystal, and any on an element, but not those behind its hull of competing phases."]}}